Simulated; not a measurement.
{"formula": "NaErSe2", "space_group": "R-3m", "property": "effective masses", "method": {"name": "r²SCAN without spin–orbit coupling or phonons, as the bare bands' conductivity masses, averaged over each edge's carriers at 300 K", "program": "Our DFT code and BoltzTraP2 26.3.1", "known_error": "We have no test with 4f electrons in the core, and in our tests against HSE06 with spin–orbit coupling, r²SCAN's mean masses were 8% off for the electrons of 12 semiconductors and 13% off for the holes of nine, which were mostly too light."}, "notes": ["A carrier's mass is the harmonic mean over directions.", "The distance to the next band is the least at one k-point, among the states within 0.1 eV of the edge.", "Real 4f levels, which are left out, can lie within the gap, and then take the place of a band edge.", "Spin–orbit coupling splits a degenerate valence top, and can make the holes' density-of-states mass lighter.", "Coordinates of k are in the reciprocal axes of the conventional cell.", "The remaining notes are on the crystal's structure and ground state.", "Er is calculated as trivalent, with its 4f electrons held in the core, so their moment and levels are left out. Its PAW file is pslibrary's, regenerated with an added f projector that was set by agreement with VASP.", "The gap in r²SCAN is usually too narrow, but the 4f levels that are left out, above all Pr's and Tb's, can really lie inside a wide gap, and make the real one narrower still."], "structure": {"cell": {"a": 4.087, "c": 20.746}, "sites": [["Na", "3a", 0, 0, 0], ["Er", "3b", 0, 0, 0.5], ["Se", "6c", 0, 0, 0.2429]], "relaxed_in": "r²SCAN", "starting_structure": "a calculated one from the Materials Project"}, "values": {"electron_mass_mₑ": 0.51, "electron_masses_by_direction_mₑ": {"in the ab plane": 0.44, "along c": 0.71}, "electron_density_of_states_mass_mₑ": 1.4, "effective_density_of_conduction_states_at_300_K_per_cm3": 4e+19, "conduction_bottom_at": "zone-boundary point k = (0, 0.5, 1)", "distance_to_the_next_conduction_band_eV": 2.38, "hole_mass_mₑ": 0.73, "hole_masses_by_direction_mₑ": {"in the ab plane": 0.52, "along c": 3.5}, "hole_density_of_states_mass_mₑ": 1.5, "effective_density_of_valence_states_at_300_K_per_cm3": 4.6e+19, "valence_top_at": "Γ", "distance_to_the_next_valence_band_eV": 0.0}, "ground_state": {"method": "r²SCAN", "program": "our DFT code", "energy_above_hull_meV_per_atom": 0, "magnetic_order_without_4f_moments": "none"}, "notes_on_the_results": {"notes": ["Two bands meet at the valence top."]}, "run_times": {"this_property": ["Our DFT code, r²SCAN single point with band energies, 6 runs (4 atoms, 108 k-points): from 7 s (bands at 58 k-points) to 12 s (bands at 320 k-points) on 4 vCPUs (AMD EPYC), summing to 56 s.", "BoltzTraP2, band interpolation and Boltzmann transport (4 atoms, 4 bands, 763 irreducible k-points): 43 s on 4 vCPUs (AMD EPYC).", "Together these used 6.6 vCPU-minutes."]}}